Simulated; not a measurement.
{"material": "Zr₃Ga₂ on O-terminated diamond(110)", "family": "contacts to diamond", "design": {"semiconductor": "diamond", "face": "(110)", "contact": "Zr3Ga2", "termination": "O"}, "name": "Zr₃Ga₂ on O-terminated diamond(110)", "semiconductor": "diamond", "semiconductor_face": "(110)", "contact": "Zr3Ga2", "contact_structure": "relaxed from COD 1522710", "contact_space_group": "P4/mbm", "spin": "none, so any magnetic order is left out", "terminating_element": "O", "segregated_element": null, "method": "Periodic cells of alternating semiconductor and contact, each with two interfaces and its own orientation of the contact, which takes the strain. The learned potential PET-MAD chose each cell's endings and arrangement. Our DFT code then relaxed all but the semiconductor's middle in r²SCAN (PAW, 480 eV). A barrier joins r²SCAN's Fermi level to the bulk's HSE06 band edges through the electrostatic potential in that middle, with spin–orbit coupling in the valence edge. It and the interface energy are means of the cell's two interfaces. The interface energy is against the bulk semiconductor and the strained contact, whose strain energy is the learned potential's, at the chemical potentials given, which are in the middle of any range that is left free, and against the pure element for any added atoms. That with no reservoir has each cell at the potentials that favour it least, of those that the two crystals allow. A relaxation has settled once its forces are under 0.12 eV/Å and the next step promises under 0.03 eV, or once they are under 0.35 eV/Å and two steps have gained under 0.03 eV.", "check_against_measurements": {"summary": "This method failed its comparison with measurements on such contacts. Against published hole barriers of 38 contacts on bare or terminated diamond, it was 0.62 eV off (root mean square), and 0.31 eV too high on average. The difference between two contacts or terminations was 0.66 eV off, which ties with the 0.67 eV of predicting none. Compounds and interface energies are unchecked. That comparison came before terminated faces were made to keep their order, and a rerun of most of those cases was no better. The calculated gap is 5.30 eV, against a measured 5.47 (as quoted by Baumann and Nemanich, Journal of Applied Physics 83, 2072, 1998). So these values are this method's, and aren't known to be a real contact's.", "properties": {}}, "notes": ["the interface energy includes the added atoms' binding, against their own gas or crystal, so it can be negative", "every interface is clean and at 0 K; the search lets the outer 3 to 4 Å of each crystal mix, which for a reactive metal can take up most or all of the contact, as that may be only 11 Å thick", "the search is short and can miss the lowest arrangement, and the barriers have no image lowering or band bending", "the k-mesh is shifted to leave out the zone's centre, so states at a band's very edge aren't sampled; a negative barrier means that the Fermi level lies in the band, and its size is rough", "VASP supplied the band edges' small steps from the k-mesh to the true extrema, and the spin–orbit shift", "each face has one terminating atom for each of its outer atoms, and the search favoured arrangements that keep that layer on it under the contact"], "caution": "Some of these results are doubtful; see the notes after them.", "electron_barrier_eV": 3.04, "hole_barrier_eV": 2.25, "hse06_band_gap_eV": 5.3, "interface_energy_J_per_m2": -5.19, "interface_energy_with_no_reservoir_J_per_m2": -4.88, "values_are": "means over the cells", "cells_without_a_result": 0, "barrier_standard_error_eV": 0.37, "barrier_standard_error_is": "from the 0.52 eV by which such a contact's cells usually scatter", "chemical_potentials_against_the_elements_eV": {"C": 0.0, "Zr": -0.52, "Ga": -0.78}, "cells": [{"contact_face": "(100)", "contact_strains_percent": [3.0, -3.9], "area_angstrom2": 53.8, "formula": "C156Ga12O24Zr22", "electron_barrier_eV": 2.85, "hole_barrier_eV": 2.44, "interface_energy_J_per_m2": -4.98, "k_mesh": [4, 4, 1], "largest_force_eV_per_angstrom": 0.346, "relaxation_settled": true, "thickest_mixed_layer_angstrom": 0.0, "contact_atoms": 34, "contact_atoms_over_3.6_angstrom_from_the_semiconductors": 26, "structure_from_the_learned_potential": {"lattice_angstrom": [[0.0, 7.121, 0.0], [-7.553, 0.0, 0.0], [2.389, 1.883, 32.887]], "species": ["Ga", "Ga", "Zr", "Zr", "Ga", "Ga", "O", "Zr", "Zr", "Zr", "Zr", "O", "O", "O", "O", "O", "O", "O", "O", "O", "O", "O", "C", "C", "C", "C", "C", "C", "C", "C", "C", "C", "C", "C", "C", "C", "C", "C", "C", "C", "C", "C", "C", "C", "C", "C", "C", "C", "C", "C", "C", "C", "C", "C", "C", "C", "C", "C", "C", "C", "C", "C", "C", "C", "C", "C", "C", "C", "C", "C", "C", "C", "C", "C", "C", "C", "C", "C", "C", "C", "C", "C", "C", "C", "C", "C", "C", "C", "C", "C", "C", "C", "C", "C", "C", "C", "C", "C", "C", "C", "C", "C", "C", "C", "C", "C", "C", "C", "C", "C", "C", "C", "C", "C", "C", "C", "C", "C", "C", "C", "C", "C", "C", "C", "C", "C", "C", "C", "C", "C", "C", "C", "C", "C", "C", "C", "C", "C", "C", "C", "C", "C", "C", "C", "C", "C", "C", "C", "C", "C", "C", "C", "C", "C", "C", "C", "C", "C", "C", "C", "C", "C", "C", "C", "C", "C", "C", "C", "C", "C", "C", "C", "C", "C", "C", "C", "C", "C", "O", "O", "O", "O", "O", "O", "O", "O", "O", "O", "Zr", "O", "Zr", "Zr", "Zr", "O", "Ga", "Ga", "Zr", "Zr", "Ga", "Ga", "Zr", "Zr", "Zr", "Zr", "Ga", "Ga", "Zr", "Zr", "Ga", "Ga", "Zr", "Zr", "Zr", "Zr"], "cartesian_positions_angstrom": [[-6.023, 3.227, -14.505], [-5.827, 6.522, -14.021], [-3.065, -0.332, -13.33], [-3.292, 2.912, -13.223], [-7.799, 6.494, -12.509], [-7.742, 3.163, -12.488], [-2.149, 3.148, -11.493], [-5.368, 1.144, -11.11], [-5.436, 4.973, -11.134], [-2.117, 5.158, -10.934], [-1.857, 1.178, -10.826], [-4.892, 3.068, -11.795], [-0.129, 7.264, -9.794], [-5.16, 6.753, -9.667], [-2.496, 6.733, -9.537], [-3.762, 4.521, -9.738], [-3.895, 1.62, -9.568], [-1.108, 4.797, -9.394], [-7.372, 2.683, -9.249], [-6.301, 4.769, -9.459], [-6.147, 1.998, -9.175], [-1.855, 2.206, -8.909], [-0.096, 0.312, -8.417], [-5.094, 0.069, -8.317], [-3.753, 4.002, -8.508], [-3.849, 0.952, -8.281], [-2.579, 0.081, -8.232], [-6.317, 0.995, -8.132], [-4.988, 3.576, -7.969], [-6.233, 4.344, -8.175], [-1.191, 4.306, -8.156], [-7.468, 3.469, -8.043], [-1.403, 1.064, -8.056], [-2.381, 3.336, -8.116], [-5.044, 6.209, -7.046], [-7.584, 6.255, -7.044], [-3.778, 5.354, -6.951], [-2.538, 6.2, -7.021], [-5.013, 2.66, -6.854], [-6.31, 5.368, -7.003], [-1.256, 5.331, -6.986], [-3.786, 1.779, -6.913], [-6.294, 1.779, -6.849], [-7.545, 2.642, -6.827], [-2.525, 2.656, -6.812], [-1.281, 1.782, -6.783], [-5.037, -0.018, -5.7], [-7.562, -0.021, -5.693], [-5.034, 3.582, -5.63], [-6.296, 0.861, -5.657], [-3.776, 4.466, -5.68], [-3.784, 0.861, -5.682], [-2.519, -0.014, -5.685], [-1.26, 4.461, -5.666], [-6.297, 4.473, -5.667], [0.004, 3.576, -5.633], [-2.528, 3.581, -5.636], [-1.258, 0.866, -5.622], [-5.034, 6.225, -4.42], [-0.005, 6.216, -4.418], [-2.533, 6.221, -4.42], [-5.037, 2.672, -4.392], [-7.552, 2.664, -4.388], [-3.787, 5.343, -4.408], [-2.528, 2.677, -4.391], [-1.27, 5.343, -4.414], [-6.294, 5.352, -4.409], [-6.29, 1.769, -4.4], [-3.78, 1.776, -4.409], [-1.27, 1.774, -4.383], [0.0, 0.0, -3.147], [-1.259, 4.451, -3.147], [0.0, 3.561, -3.147], [-1.259, 0.89, -3.147], [-5.036, 0.0, -3.147], [-6.294, 4.451, -3.147], [-5.036, 3.561, -3.147], [-6.294, 0.89, -3.147], [-2.518, 0.0, -3.147], [-3.777, 4.451, -3.147], [-2.518, 3.561, -3.147], [-3.777, 0.89, -3.147], [-6.294, 1.78, -1.888], [0.0, 6.231, -1.888], [-6.294, 5.341, -1.888], [0.0, 2.67, -1.888], [-3.777, 1.78, -1.888], [-5.036, 6.231, -1.888], [-3.777, 5.341, -1.888], [-5.036, 2.67, -1.888], [-1.259, 1.78, -1.888], [-2.518, 6.231, -1.888], [-1.259, 5.341, -1.888], [-2.518, 2.67, -1.888], [-5.036, 3.561, -0.629], [-6.294, 0.89, -0.629], [-5.036, 0.0, -0.629], [-6.294, 4.451, -0.629], [-2.518, 3.561, -0.629], [-3.777, 0.89, -0.629], [-2.518, 0.0, -0.629], [-3.777, 4.451, -0.629], [0.0, 3.561, -0.629], [-1.259, 0.89, -0.629], [0.0, 0.0, -0.629], [-1.259, 4.451, -0.629], [-3.777, 5.341, 0.629], [-5.036, 2.67, 0.629], [-3.777, 1.78, 0.629], [-5.036, 6.231, 0.629], [-1.259, 5.341, 0.629], [-2.518, 2.67, 0.629], [-1.259, 1.78, 0.629], [-2.518, 6.231, 0.629], [-6.294, 5.341, 0.629], [-7.553, 2.67, 0.629], [-6.294, 1.78, 0.629], [-7.553, 6.231, 0.629], [-2.518, 0.0, 1.888], [-3.777, 4.451, 1.888], [-2.518, 3.561, 1.888], [-3.777, 0.89, 1.888], [0.0, 0.0, 1.888], [-1.259, 4.451, 1.888], [0.0, 3.561, 1.888], [-1.259, 0.89, 1.888], [-5.036, 0.0, 1.888], [-6.294, 4.451, 1.888], [-5.036, 3.561, 1.888], [-6.294, 0.89, 1.888], [-1.259, 1.78, 3.147], [-2.518, 6.231, 3.147], [-1.259, 5.341, 3.147], [-2.518, 2.67, 3.147], [-6.294, 1.78, 3.147], [-7.553, 6.231, 3.147], [-6.294, 5.341, 3.147], [-7.553, 2.67, 3.147], [-3.777, 1.78, 3.147], [-5.036, 6.231, 3.147], [-3.777, 5.341, 3.147], [-5.036, 2.67, 3.147], [-1.245, 0.863, 4.382], [-2.518, 3.587, 4.37], [-5.034, 7.097, 4.417], [-3.784, 0.869, 4.384], [-6.294, 0.873, 4.378], [-5.047, 3.585, 4.395], [-7.544, -0.022, 4.423], [-7.554, 3.588, 4.425], [-2.517, 7.1, 4.417], [-3.775, 4.462, 4.435], [-6.298, 4.466, 4.432], [-1.259, 4.472, 4.424], [-1.257, 1.796, 5.557], [-2.507, 2.665, 5.526], [-3.799, 1.806, 5.579], [-5.049, 2.669, 5.588], [-6.333, 1.784, 5.605], [-7.552, 2.675, 5.662], [-5.026, 6.196, 5.749], [-2.518, 6.237, 5.743], [-7.542, 6.208, 5.687], [-3.747, 5.322, 5.783], [-1.234, 5.372, 5.766], [-6.284, 5.35, 5.783], [-6.366, 0.862, 6.719], [-1.402, 1.125, 6.866], [-3.875, 0.977, 6.798], [-2.386, 3.386, 6.796], [-2.591, 0.153, 6.904], [-5.029, 3.454, 6.869], [-5.112, 0.103, 6.921], [-1.211, 4.371, 6.974], [-7.487, 3.515, 7.026], [-0.046, 0.476, 7.284], [-6.241, 4.383, 7.062], [-3.696, 4.124, 7.164], [-1.942, 2.25, 7.655], [-5.202, 2.462, 7.924], [-3.976, 1.774, 7.999], [-5.038, 6.804, 8.206], [-2.674, 6.786, 8.147], [-7.455, 2.854, 8.325], [-0.012, 7.067, 8.503], [-1.27, 4.851, 8.276], [-6.187, 4.827, 8.408], [-3.66, 4.29, 8.542], [-1.902, 3.286, 9.558], [-6.434, 1.416, 10.55], [-1.658, 6.434, 9.684], [-5.891, 6.637, 9.899], [-5.956, 3.345, 9.853], [-1.622, 1.323, 10.236], [-3.584, 1.311, 11.232], [-3.529, 5.09, 11.243], [-0.476, 1.562, 11.963], [-0.711, 4.806, 12.067], [-5.3, 1.251, 13.25], [-5.5, 5.07, 12.756], [-3.01, 6.734, 13.487], [-3.2, 3.179, 13.343], [-6.998, 6.716, 14.562], [-6.822, 3.189, 14.479], [-1.582, 1.501, 14.892], [-1.62, 4.852, 14.902], [-4.411, 1.356, 15.926], [-4.525, 5.0, 15.701], [0.24, 1.503, 16.724], [0.204, 4.849, 16.726], [-1.927, 6.756, 17.064], [-2.111, 3.16, 17.149], [-5.935, 6.735, 18.134], [-5.731, 3.178, 18.285]]}, "structure_relaxed_in_r2scan": {"lattice_angstrom": [[0.0, 7.121, 0.0], [-7.553, 0.0, 0.0], [2.31, 1.826, 32.947]], "species": ["Ga", "Ga", "Zr", "Zr", "Ga", "Ga", "O", "Zr", "Zr", "Zr", "Zr", "O", "O", "O", "O", "O", "O", "O", "O", "O", "O", "O", "C", "C", "C", "C", "C", "C", "C", "C", "C", "C", "C", "C", "C", "C", "C", "C", "C", "C", "C", "C", "C", "C", "C", "C", "C", "C", "C", "C", "C", "C", "C", "C", "C", "C", "C", "C", "C", "C", "C", "C", "C", "C", "C", "C", "C", "C", "C", "C", "C", "C", "C", "C", "C", "C", "C", "C", "C", "C", "C", "C", "C", "C", "C", "C", "C", "C", "C", "C", "C", "C", "C", "C", "C", "C", "C", "C", "C", "C", "C", "C", "C", "C", "C", "C", "C", "C", "C", "C", "C", "C", "C", "C", "C", "C", "C", "C", "C", "C", "C", "C", "C", "C", "C", "C", "C", "C", "C", "C", "C", "C", "C", "C", "C", "C", "C", "C", "C", "C", "C", "C", "C", "C", "C", "C", "C", "C", "C", "C", "C", "C", "C", "C", "C", "C", "C", "C", "C", "C", "C", "C", "C", "C", "C", "C", "C", "C", "C", "C", "C", "C", "C", "C", "C", "C", "C", "C", "O", "O", "O", "O", "O", "O", "O", "O", "O", "O", "Zr", "O", "Zr", "Zr", "Zr", "O", "Ga", "Ga", "Zr", "Zr", "Ga", "Ga", "Zr", "Zr", "Zr", "Zr", "Ga", "Ga", "Zr", "Zr", "Ga", "Ga", "Zr", "Zr", "Zr", "Zr"], "cartesian_positions_angstrom": [[-5.953, 3.572, -14.508], [-5.784, 6.495, -14.026], [-3.01, -0.134, -13.351], [-3.226, 3.069, -13.219], [-7.806, 6.465, -12.553], [-7.816, 3.563, -12.56], [-2.045, 3.229, -11.457], [-5.109, 1.166, -11.161], [-5.42, 4.978, -11.111], [-2.18, 5.257, -10.891], [-1.712, 1.27, -10.861], [-4.761, 3.148, -11.725], [-0.107, 7.251, -9.79], [-5.109, 6.809, -9.685], [-2.477, 6.849, -9.561], [-3.756, 4.6, -9.669], [-3.89, 1.697, -9.483], [-1.131, 4.848, -9.363], [-7.373, 2.711, -9.286], [-6.318, 4.859, -9.405], [-6.123, 2.028, -9.211], [-1.837, 2.24, -8.907], [-0.085, 0.349, -8.46], [-5.087, 0.096, -8.334], [-3.727, 4.133, -8.401], [-3.841, 0.979, -8.257], [-2.551, 0.125, -8.244], [-6.303, 1.023, -8.163], [-5.003, 3.565, -7.983], [-6.237, 4.357, -8.168], [-1.186, 4.315, -8.152], [-7.473, 3.474, -8.064], [-1.389, 1.096, -8.058], [-2.375, 3.364, -8.088], [-5.034, 6.222, -7.066], [-7.572, 6.251, -7.038], [-3.758, 5.327, -7.031], [-2.52, 6.218, -7.038], [-5.02, 2.663, -6.857], [-6.295, 5.372, -6.991], [-1.244, 5.34, -6.99], [-3.787, 1.787, -6.907], [-6.287, 1.784, -6.86], [-7.535, 2.646, -6.833], [-2.518, 2.655, -6.804], [-1.267, 1.794, -6.78], [-5.026, -0.017, -5.711], [-7.551, -0.012, -5.7], [-5.031, 3.582, -5.632], [-6.285, 0.868, -5.666], [-3.772, 4.465, -5.692], [-3.776, 0.868, -5.687], [-2.519, -0.019, -5.695], [-1.253, 4.472, -5.67], [-6.293, 4.474, -5.674], [0.008, 3.577, -5.637], [-2.518, 3.581, -5.634], [-1.256, 0.867, -5.626], [-5.03, 6.227, -4.428], [0.003, 6.227, -4.42], [-2.52, 6.226, -4.421], [-5.031, 2.672, -4.394], [-7.548, 2.67, -4.392], [-3.776, 5.344, -4.422], [-2.522, 2.673, -4.39], [-1.256, 5.345, -4.413], [-6.292, 5.346, -4.414], [-6.288, 1.772, -4.401], [-3.776, 1.772, -4.41], [-1.259, 1.775, -4.384], [0.0, 0.0, -3.147], [-1.259, 4.451, -3.147], [0.0, 3.561, -3.147], [-1.259, 0.89, -3.147], [-5.036, 0.0, -3.147], [-6.294, 4.451, -3.147], [-5.036, 3.561, -3.147], [-6.294, 0.89, -3.147], [-2.518, 0.0, -3.147], [-3.777, 4.451, -3.147], [-2.518, 3.561, -3.147], [-3.777, 0.89, -3.147], [-6.294, 1.78, -1.888], [0.0, 6.231, -1.888], [-6.294, 5.341, -1.888], [0.0, 2.67, -1.888], [-3.777, 1.78, -1.888], [-5.036, 6.231, -1.888], [-3.777, 5.341, -1.888], [-5.036, 2.67, -1.888], [-1.259, 1.78, -1.888], [-2.518, 6.231, -1.888], [-1.259, 5.341, -1.888], [-2.518, 2.67, -1.888], [-5.036, 3.561, -0.629], [-6.294, 0.89, -0.629], [-5.036, 0.0, -0.629], [-6.294, 4.451, -0.629], [-2.518, 3.561, -0.629], [-3.777, 0.89, -0.629], [-2.518, 0.0, -0.629], [-3.777, 4.451, -0.629], [0.0, 3.561, -0.629], [-1.259, 0.89, -0.629], [0.0, 0.0, -0.629], [-1.259, 4.451, -0.629], [-3.777, 5.341, 0.629], [-5.036, 2.67, 0.629], [-3.777, 1.78, 0.629], [-5.036, 6.231, 0.629], [-1.259, 5.341, 0.629], [-2.518, 2.67, 0.629], [-1.259, 1.78, 0.629], [-2.518, 6.231, 0.629], [-6.294, 5.341, 0.629], [-7.553, 2.67, 0.629], [-6.294, 1.78, 0.629], [-7.553, 6.231, 0.629], [-2.518, 0.0, 1.888], [-3.777, 4.451, 1.888], [-2.518, 3.561, 1.888], [-3.777, 0.89, 1.888], [0.0, 0.0, 1.888], [-1.259, 4.451, 1.888], [0.0, 3.561, 1.888], [-1.259, 0.89, 1.888], [-5.036, 0.0, 1.888], [-6.294, 4.451, 1.888], [-5.036, 3.561, 1.888], [-6.294, 0.89, 1.888], [-1.259, 1.78, 3.147], [-2.518, 6.231, 3.147], [-1.259, 5.341, 3.147], [-2.518, 2.67, 3.147], [-6.294, 1.78, 3.147], [-7.553, 6.231, 3.147], [-6.294, 5.341, 3.147], [-7.553, 2.67, 3.147], [-3.777, 1.78, 3.147], [-5.036, 6.231, 3.147], [-3.777, 5.341, 3.147], [-5.036, 2.67, 3.147], [-1.254, 0.866, 4.408], [-2.511, 3.597, 4.381], [-5.03, 7.086, 4.416], [-3.784, 0.863, 4.398], [-6.293, 0.87, 4.337], [-5.044, 3.561, 4.412], [-7.527, -0.018, 4.386], [-7.556, 3.588, 4.397], [-2.513, 7.104, 4.431], [-3.765, 4.456, 4.45], [-6.288, 4.455, 4.435], [-1.239, 4.498, 4.443], [-1.289, 1.819, 5.589], [-2.536, 2.683, 5.545], [-3.822, 1.791, 5.605], [-5.083, 2.618, 5.619], [-6.377, 1.708, 5.567], [-7.568, 2.662, 5.591], [-5.002, 6.174, 5.752], [-2.498, 6.264, 5.78], [-7.394, 6.335, 5.721], [-3.738, 5.316, 5.81], [-1.191, 5.44, 5.837], [-6.245, 5.323, 5.754], [-6.626, 0.592, 6.596], [-1.482, 1.249, 6.97], [-3.937, 0.956, 6.854], [-2.42, 3.442, 6.808], [-2.606, 0.178, 6.975], [-5.051, 3.407, 6.892], [-5.194, 0.03, 6.935], [-1.199, 4.374, 7.011], [-7.505, 3.441, 6.891], [-0.065, 1.081, 7.636], [-6.271, 4.305, 7.05], [-3.74, 4.162, 7.145], [-2.052, 2.373, 7.699], [-5.223, 2.459, 7.974], [-4.031, 1.703, 8.064], [-5.125, 6.691, 8.192], [-2.616, 6.753, 8.187], [-7.412, 2.499, 7.998], [0.035, 7.443, 8.743], [-1.222, 4.75, 8.362], [-6.325, 4.696, 8.382], [-3.739, 4.374, 8.513], [-2.206, 3.394, 9.704], [-6.406, 1.78, 10.582], [-1.507, 6.484, 9.728], [-5.772, 7.04, 10.033], [-5.662, 3.646, 10.023], [-1.704, 1.463, 10.277], [-3.433, 1.138, 11.364], [-3.483, 5.347, 11.342], [-0.459, 1.716, 11.975], [-0.635, 4.882, 12.17], [-5.311, 1.129, 13.334], [-5.45, 5.373, 12.866], [-2.895, 6.794, 13.707], [-3.344, 3.271, 13.273], [-7.12, 6.78, 14.737], [-6.709, 3.357, 14.413], [-1.58, 1.764, 14.912], [-1.647, 4.777, 15.002], [-4.419, 1.521, 15.966], [-4.543, 5.03, 15.809], [0.233, 1.752, 16.741], [0.164, 4.789, 16.835], [-1.866, 6.88, 17.003], [-2.244, 3.207, 17.36], [-6.059, 6.86, 18.016], [-5.624, 3.28, 18.476]]}}, {"contact_face": "(001)", "contact_strains_percent": [3.0, -2.9], "area_angstrom2": 53.8, "formula": "C168Ga12O24Zr22", "electron_barrier_eV": 3.23, "hole_barrier_eV": 2.06, "interface_energy_J_per_m2": -5.4, "rough_electron_barriers_at_the_semiconductors_upper_and_lower_faces_from_the_field_in_its_middle_eV": [3.35, 3.12], "k_mesh": [4, 4, 1], "largest_force_eV_per_angstrom": 0.472, "relaxation_settled": false, "thickest_mixed_layer_angstrom": 0.0, "contact_atoms": 34, "contact_atoms_over_3.6_angstrom_from_the_semiconductors": 26, "structure_from_the_learned_potential": {"lattice_angstrom": [[0.0, 7.121, 0.0], [-7.553, 0.0, 0.0], [-2.665, -2.707, 33.84]], "species": ["Zr", "Ga", "Ga", "Zr", "Ga", "Ga", "O", "Zr", "Zr", "Zr", "Zr", "O", "O", "O", "O", "O", "O", "O", "O", "O", "O", "O", "C", "C", "C", "C", "C", "C", "C", "C", "C", "C", "C", "C", "C", "C", "C", "C", "C", "C", "C", "C", "C", "C", "C", "C", "C", "C", "C", "C", "C", "C", "C", "C", "C", "C", "C", "C", "C", "C", "C", "C", "C", "C", "C", "C", "C", "C", "C", "C", "C", "C", "C", "C", "C", "C", "C", "C", "C", "C", "C", "C", "C", "C", "C", "C", "C", "C", "C", "C", "C", "C", "C", "C", "C", "C", "C", "C", "C", "C", "C", "C", "C", "C", "C", "C", "C", "C", "C", "C", "C", "C", "C", "C", "C", "C", "C", "C", "C", "C", "C", "C", "C", "C", "C", "C", "C", "C", "C", "C", "C", "C", "C", "C", "C", "C", "C", "C", "C", "C", "C", "C", "C", "C", "C", "C", "C", "C", "C", "C", "C", "C", "C", "C", "C", "C", "C", "C", "C", "C", "C", "C", "C", "C", "C", "C", "C", "C", "C", "C", "C", "C", "C", "C", "C", "C", "C", "C", "C", "C", "C", "C", "C", "C", "C", "C", "C", "C", "C", "C", "O", "O", "O", "O", "O", "O", "O", "O", "O", "O", "Zr", "Zr", "Zr", "Zr", "O", "O", "Ga", "Ga", "Ga", "Ga", "Zr", "Zr", "Zr", "Zr", "Zr", "Zr", "Ga", "Ga", "Ga", "Ga", "Zr", "Zr", "Zr", "Zr", "Zr", "Zr"], "cartesian_positions_angstrom": [[-0.546, 3.176, -13.166], [0.225, 5.825, -13.469], [-5.223, 2.254, -13.377], [-4.49, 6.725, -13.148], [-1.588, 0.441, -13.068], [-3.416, 3.999, -13.063], [-5.36, 6.582, -11.361], [-5.743, 4.498, -10.902], [-6.86, 0.955, -10.898], [-2.416, 5.196, -10.67], [-2.629, 1.642, -10.679], [-7.298, 3.056, -11.345], [-2.386, 6.932, -9.669], [-2.658, 3.369, -9.662], [-7.541, 6.869, -9.574], [-5.046, 3.309, -9.571], [-1.149, 1.761, -9.286], [-3.892, 5.321, -9.281], [-4.031, 1.366, -9.418], [-6.283, 1.649, -9.185], [-1.03, 4.923, -9.4], [-6.315, 5.203, -9.19], [-7.553, 0.056, -8.216], [-2.495, 0.082, -8.256], [-5.034, 3.615, -8.212], [-2.549, 3.639, -8.25], [-7.53, 3.6, -7.951], [-1.227, 0.962, -8.154], [-3.812, 4.526, -8.149], [-1.197, 4.35, -8.184], [-6.276, 0.856, -8.103], [-6.313, 4.412, -8.106], [-3.848, 0.798, -8.198], [-5.063, 0.035, -7.945], [-2.504, 6.23, -6.996], [-2.531, 2.656, -6.994], [-5.04, 2.652, -6.965], [-0.013, 6.215, -6.97], [-7.546, 2.652, -6.878], [-1.258, 1.797, -6.907], [-3.773, 5.366, -6.91], [-1.26, 5.34, -6.946], [-3.789, 1.788, -6.954], [-6.293, 1.777, -6.862], [-6.305, 5.338, -6.867], [-5.046, 6.208, -6.873], [-0.006, 0.01, -5.685], [-2.516, 0.01, -5.695], [-2.521, 3.572, -5.699], [-1.268, 0.897, -5.668], [-5.033, 3.568, -5.68], [-3.774, 4.461, -5.669], [-1.262, 4.452, -5.67], [-3.773, 0.896, -5.679], [-0.002, 3.56, -5.612], [-6.292, 0.892, -5.628], [-6.3, 4.449, -5.636], [-5.034, 7.125, -5.616], [-2.512, 6.23, -4.424], [-7.556, 6.236, -4.415], [-5.029, 2.674, -4.413], [-2.521, 2.673, -4.425], [-1.264, 1.78, -4.403], [-3.77, 5.342, -4.4], [-1.257, 5.343, -4.41], [-0.005, 2.666, -4.385], [-6.293, 1.787, -4.387], [-6.3, 5.34, -4.394], [-3.774, 1.78, -4.414], [-5.036, 6.223, -4.386], [0.0, 0.0, -3.147], [-1.259, 4.451, -3.147], [0.0, 3.561, -3.147], [-1.259, 0.89, -3.147], [-5.036, 0.0, -3.147], [-6.294, 4.451, -3.147], [-5.036, 3.561, -3.147], [-6.294, 0.89, -3.147], [-2.518, 0.0, -3.147], [-3.777, 4.451, -3.147], [-2.518, 3.561, -3.147], [-3.777, 0.89, -3.147], [-6.294, 1.78, -1.888], [0.0, 6.231, -1.888], [-6.294, 5.341, -1.888], [0.0, 2.67, -1.888], [-3.777, 1.78, -1.888], [-5.036, 6.231, -1.888], [-3.777, 5.341, -1.888], [-5.036, 2.67, -1.888], [-1.259, 1.78, -1.888], [-2.518, 6.231, -1.888], [-1.259, 5.341, -1.888], [-2.518, 2.67, -1.888], [-5.036, 3.561, -0.629], [-6.294, 0.89, -0.629], [-5.036, 0.0, -0.629], [-6.294, 4.451, -0.629], [-2.518, 3.561, -0.629], [-3.777, 0.89, -0.629], [-2.518, 0.0, -0.629], [-3.777, 4.451, -0.629], [0.0, 3.561, -0.629], [-1.259, 0.89, -0.629], [0.0, 0.0, -0.629], [-1.259, 4.451, -0.629], [-3.777, 5.341, 0.629], [-5.036, 2.67, 0.629], [-3.777, 1.78, 0.629], [-5.036, 6.231, 0.629], [-1.259, 5.341, 0.629], [-2.518, 2.67, 0.629], [-1.259, 1.78, 0.629], [-2.518, 6.231, 0.629], [-6.294, 5.341, 0.629], [-7.553, 2.67, 0.629], [-6.294, 1.78, 0.629], [-7.553, 6.231, 0.629], [-2.518, 0.0, 1.888], [-3.777, 4.451, 1.888], [-2.518, 3.561, 1.888], [-3.777, 0.89, 1.888], [0.0, 0.0, 1.888], [-1.259, 4.451, 1.888], [0.0, 3.561, 1.888], [-1.259, 0.89, 1.888], [-5.036, 0.0, 1.888], [-6.294, 4.451, 1.888], [-5.036, 3.561, 1.888], [-6.294, 0.89, 1.888], [-1.259, 1.78, 3.147], [-2.518, 6.231, 3.147], [-1.259, 5.341, 3.147], [-2.518, 2.67, 3.147], [-6.294, 1.78, 3.147], [-7.553, 6.231, 3.147], [-6.294, 5.341, 3.147], [-7.553, 2.67, 3.147], [-3.777, 1.78, 3.147], [-5.036, 6.231, 3.147], [-3.777, 5.341, 3.147], [-5.036, 2.67, 3.147], [-3.78, 4.445, 4.39], [-6.298, 0.889, 4.395], [-1.259, 0.89, 4.4], [-7.554, 7.122, 4.393], [-1.26, 4.449, 4.404], [-6.297, 4.448, 4.418], [-5.039, 3.556, 4.404], [-3.776, 0.89, 4.42], [-2.521, 3.56, 4.396], [-5.035, 7.124, 4.402], [-7.554, 3.56, 4.422], [-2.52, 7.124, 4.417], [-3.779, 5.336, 5.63], [-7.557, 6.231, 5.634], [-6.297, 1.777, 5.648], [-1.266, 1.779, 5.656], [-1.26, 5.346, 5.654], [-2.52, 2.671, 5.648], [-5.04, 2.666, 5.66], [-5.026, 6.234, 5.655], [-3.775, 1.782, 5.693], [-0.001, 2.663, 5.693], [-6.294, 5.35, 5.684], [-2.527, 6.232, 5.688], [-6.287, 0.878, 6.891], [-2.507, 3.582, 6.883], [-5.04, 0.015, 6.906], [-3.802, 4.439, 6.905], [-1.26, 4.443, 6.903], [-0.027, 0.016, 6.904], [-1.265, 0.895, 6.905], [-5.041, 3.56, 6.906], [-2.529, 0.024, 6.98], [-6.303, 4.434, 6.974], [-7.532, 3.561, 7.0], [-3.759, 0.896, 7.003], [-3.859, 5.403, 7.993], [-0.08, 6.172, 7.988], [-5.088, 6.202, 8.126], [-2.432, 2.722, 8.096], [-6.207, 1.74, 8.102], [-1.31, 5.38, 8.12], [-1.221, 1.764, 8.149], [-4.992, 2.691, 8.153], [-2.621, 6.124, 8.25], [-6.396, 5.451, 8.252], [-7.482, 2.549, 8.275], [-3.7, 1.906, 8.282], [-2.372, 3.586, 9.302], [-1.27, 0.981, 9.258], [-6.151, 0.862, 9.301], [-5.037, 7.032, 9.305], [-1.267, 4.557, 9.302], [-5.049, 3.473, 9.263], [-6.513, 5.167, 9.622], [-7.414, 2.846, 9.652], [-3.627, 1.611, 9.66], [-2.737, 6.418, 9.619], [-0.75, 1.708, 11.025], [-4.505, 2.766, 11.03], [-5.921, 6.113, 11.252], [-2.145, 5.483, 11.253], [-0.43, 6.748, 11.269], [-4.207, 4.847, 11.268], [-6.016, 1.387, 12.998], [-2.241, 3.09, 13.012], [-0.461, 6.712, 13.37], [-4.236, 4.883, 13.364], [-3.302, 0.523, 13.497], [-7.078, 3.948, 13.499], [-0.788, 1.771, 15.058], [-4.55, 2.697, 15.046], [-5.767, 6.381, 15.001], [-1.994, 5.212, 15.013], [-4.212, 4.882, 16.868], [-6.142, 1.316, 16.914], [-0.432, 6.701, 16.882], [-2.366, 3.137, 16.975], [-7.051, 4.025, 16.862], [-3.274, 0.45, 16.868], [-0.745, 1.714, 18.783], [-4.716, 2.768, 18.749], [-5.657, 6.308, 18.742], [-2.004, 5.335, 18.773]]}, "structure_relaxed_in_r2scan": {"lattice_angstrom": [[0.0, 7.121, 0.0], [-7.553, 0.0, 0.0], [-2.265, -2.19, 33.871]], "species": ["Zr", "Ga", "Ga", "Zr", "Ga", "Ga", "O", "Zr", "Zr", "Zr", "Zr", "O", "O", "O", "O", "O", "O", "O", "O", "O", "O", "O", "C", "C", "C", "C", "C", "C", "C", "C", "C", "C", "C", "C", "C", "C", "C", "C", "C", "C", "C", "C", "C", "C", "C", "C", "C", "C", "C", "C", "C", "C", "C", "C", "C", "C", "C", "C", "C", "C", "C", "C", "C", "C", "C", "C", "C", "C", "C", "C", "C", "C", "C", "C", "C", "C", "C", "C", "C", "C", "C", "C", "C", "C", "C", "C", "C", "C", "C", "C", "C", "C", "C", "C", "C", "C", "C", "C", "C", "C", "C", "C", "C", "C", "C", "C", "C", "C", "C", "C", "C", "C", "C", "C", "C", "C", "C", "C", "C", "C", "C", "C", "C", "C", "C", "C", "C", "C", "C", "C", "C", "C", "C", "C", "C", "C", "C", "C", "C", "C", "C", "C", "C", "C", "C", "C", "C", "C", "C", "C", "C", "C", "C", "C", "C", "C", "C", "C", "C", "C", "C", "C", "C", "C", "C", "C", "C", "C", "C", "C", "C", "C", "C", "C", "C", "C", "C", "C", "C", "C", "C", "C", "C", "C", "C", "C", "C", "C", "C", "C", "O", "O", "O", "O", "O", "O", "O", "O", "O", "O", "Zr", "Zr", "Zr", "Zr", "O", "O", "Ga", "Ga", "Ga", "Ga", "Zr", "Zr", "Zr", "Zr", "Zr", "Zr", "Ga", "Ga", "Ga", "Ga", "Zr", "Zr", "Zr", "Zr", "Zr", "Zr"], "cartesian_positions_angstrom": [[-0.534, 3.135, -13.192], [0.253, 5.78, -13.574], [-5.196, 2.213, -13.349], [-4.514, 6.694, -13.172], [-1.543, 0.372, -13.035], [-3.434, 3.929, -13.006], [-5.448, 6.579, -11.388], [-5.729, 4.509, -10.933], [-6.842, 0.997, -10.916], [-2.387, 5.23, -10.678], [-2.644, 1.677, -10.697], [-7.266, 3.103, -11.358], [-2.385, 6.967, -9.681], [-2.644, 3.402, -9.671], [-7.514, 6.899, -9.597], [-5.049, 3.328, -9.593], [-1.179, 1.784, -9.268], [-3.857, 5.343, -9.266], [-4.022, 1.378, -9.402], [-6.338, 1.699, -9.152], [-1.025, 4.97, -9.372], [-6.268, 5.229, -9.183], [-7.562, 0.056, -8.235], [-2.495, 0.081, -8.265], [-5.027, 3.615, -8.232], [-2.54, 3.641, -8.258], [-7.521, 3.594, -7.961], [-1.237, 0.966, -8.162], [-3.8, 4.525, -8.157], [-1.19, 4.369, -8.182], [-6.301, 0.874, -8.105], [-6.293, 4.431, -8.115], [-3.848, 0.807, -8.194], [-5.069, 0.036, -7.966], [-2.506, 6.223, -6.999], [-2.531, 2.661, -6.998], [-5.026, 2.654, -6.974], [-0.008, 6.214, -6.976], [-7.539, 2.651, -6.881], [-1.261, 1.803, -6.912], [-3.776, 5.366, -6.911], [-1.252, 5.34, -6.946], [-3.784, 1.779, -6.95], [-6.281, 1.777, -6.863], [-6.308, 5.337, -6.87], [-5.052, 6.213, -6.884], [-0.006, 0.004, -5.686], [-2.512, 0.006, -5.699], [-2.525, 3.567, -5.7], [-1.265, 0.897, -5.672], [-5.03, 3.564, -5.685], [-3.773, 4.458, -5.671], [-1.261, 4.45, -5.677], [-3.776, 0.888, -5.678], [0.003, 3.563, -5.622], [-6.291, 0.888, -5.638], [-6.297, 4.45, -5.64], [-5.039, 7.122, -5.623], [-2.517, 6.23, -4.422], [-7.558, 6.229, -4.417], [-5.032, 2.668, -4.416], [-2.518, 2.671, -4.422], [-1.263, 1.778, -4.405], [-3.774, 5.34, -4.405], [-1.264, 5.338, -4.414], [-0.004, 2.668, -4.39], [-6.296, 1.78, -4.392], [-6.294, 5.341, -4.393], [-3.772, 1.779, -4.414], [-5.033, 6.228, -4.39], [0.0, 0.0, -3.147], [-1.259, 4.451, -3.147], [0.0, 3.561, -3.147], [-1.259, 0.89, -3.147], [-5.036, 0.0, -3.147], [-6.294, 4.451, -3.147], [-5.036, 3.561, -3.147], [-6.294, 0.89, -3.147], [-2.518, 0.0, -3.147], [-3.777, 4.451, -3.147], [-2.518, 3.561, -3.147], [-3.777, 0.89, -3.147], [-6.294, 1.78, -1.888], [0.0, 6.231, -1.888], [-6.294, 5.341, -1.888], [0.0, 2.67, -1.888], [-3.777, 1.78, -1.888], [-5.036, 6.231, -1.888], [-3.777, 5.341, -1.888], [-5.036, 2.67, -1.888], [-1.259, 1.78, -1.888], [-2.518, 6.231, -1.888], [-1.259, 5.341, -1.888], [-2.518, 2.67, -1.888], [-5.036, 3.561, -0.629], [-6.294, 0.89, -0.629], [-5.036, 0.0, -0.629], [-6.294, 4.451, -0.629], [-2.518, 3.561, -0.629], [-3.777, 0.89, -0.629], [-2.518, 0.0, -0.629], [-3.777, 4.451, -0.629], [0.0, 3.561, -0.629], [-1.259, 0.89, -0.629], [0.0, 0.0, -0.629], [-1.259, 4.451, -0.629], [-3.777, 5.341, 0.629], [-5.036, 2.67, 0.629], [-3.777, 1.78, 0.629], [-5.036, 6.231, 0.629], [-1.259, 5.341, 0.629], [-2.518, 2.67, 0.629], [-1.259, 1.78, 0.629], [-2.518, 6.231, 0.629], [-6.294, 5.341, 0.629], [-7.553, 2.67, 0.629], [-6.294, 1.78, 0.629], [-7.553, 6.231, 0.629], [-2.518, 0.0, 1.888], [-3.777, 4.451, 1.888], [-2.518, 3.561, 1.888], [-3.777, 0.89, 1.888], [0.0, 0.0, 1.888], [-1.259, 4.451, 1.888], [0.0, 3.561, 1.888], [-1.259, 0.89, 1.888], [-5.036, 0.0, 1.888], [-6.294, 4.451, 1.888], [-5.036, 3.561, 1.888], [-6.294, 0.89, 1.888], [-1.259, 1.78, 3.147], [-2.518, 6.231, 3.147], [-1.259, 5.341, 3.147], [-2.518, 2.67, 3.147], [-6.294, 1.78, 3.147], [-7.553, 6.231, 3.147], [-6.294, 5.341, 3.147], [-7.553, 2.67, 3.147], [-3.777, 1.78, 3.147], [-5.036, 6.231, 3.147], [-3.777, 5.341, 3.147], [-5.036, 2.67, 3.147], [-3.774, 4.449, 4.39], [-6.294, 0.891, 4.405], [-1.258, 0.892, 4.407], [-7.552, 7.125, 4.396], [-1.261, 4.452, 4.418], [-6.292, 4.453, 4.417], [-5.034, 3.559, 4.402], [-3.777, 0.893, 4.42], [-2.517, 3.56, 4.406], [-5.037, 7.124, 4.392], [-7.551, 3.565, 4.414], [-2.517, 7.126, 4.412], [-3.774, 5.342, 5.62], [-7.556, 6.239, 5.64], [-6.29, 1.784, 5.67], [-1.259, 1.784, 5.665], [-1.257, 5.353, 5.69], [-2.509, 2.671, 5.668], [-5.043, 2.673, 5.663], [-5.032, 6.233, 5.63], [-3.775, 1.792, 5.694], [0.005, 2.675, 5.673], [-6.3, 5.352, 5.685], [-2.521, 6.236, 5.678], [-6.278, 0.885, 6.941], [-2.51, 3.567, 6.918], [-5.025, 0.002, 6.858], [-3.774, 4.411, 6.875], [-1.249, 4.444, 6.964], [0.0, 0.042, 6.903], [-1.273, 0.905, 6.932], [-5.05, 3.56, 6.903], [-2.527, 0.022, 6.95], [-6.301, 4.444, 6.97], [-7.546, 3.577, 6.939], [-3.777, 0.892, 6.99], [-3.774, 5.358, 7.929], [0.002, 6.217, 7.971], [-4.99, 6.168, 8.058], [-2.528, 2.723, 8.188], [-6.295, 1.798, 8.214], [-1.206, 5.457, 8.262], [-1.266, 1.813, 8.167], [-5.041, 2.71, 8.17], [-2.572, 6.165, 8.211], [-6.322, 5.483, 8.271], [-7.546, 2.662, 8.143], [-3.785, 1.862, 8.281], [-2.522, 3.503, 9.321], [-1.223, 1.182, 9.367], [-6.405, 1.278, 9.53], [-4.822, 6.965, 9.064], [-1.046, 5.164, 9.601], [-5.05, 3.561, 9.228], [-6.325, 5.374, 9.688], [-7.548, 3.298, 9.339], [-3.787, 1.594, 9.706], [-2.721, 6.65, 9.463], [-0.323, 2.161, 10.856], [-3.923, 3.19, 10.823], [-5.607, 6.845, 10.766], [-1.897, 6.0, 11.063], [-0.156, 7.18, 11.443], [-4.002, 5.367, 11.345], [-5.601, 1.879, 13.074], [-1.828, 3.583, 13.031], [-0.017, 7.217, 13.433], [-3.854, 5.342, 13.338], [-2.91, 1.03, 13.667], [-6.697, 4.419, 13.553], [-0.395, 2.275, 15.118], [-4.16, 3.204, 15.097], [-5.33, 6.814, 15.068], [-1.574, 5.709, 15.029], [-3.805, 5.363, 16.941], [-5.717, 1.789, 16.951], [-0.015, 7.174, 16.933], [-1.959, 3.639, 17.064], [-6.644, 4.489, 16.899], [-2.887, 0.945, 16.938], [-0.27, 2.187, 18.827], [-4.328, 3.217, 18.841], [-5.252, 6.784, 18.803], [-1.588, 5.87, 18.829]]}}], "notes_on_the_results": {"notes": ["in cells 1 and 2 some or most of the terminating atoms have left the carbon, so the face is no longer as it's named", "the relaxation of cell 2 stopped before it had settled, so those values aren't a fully relaxed interface's", "the search could add or remove atoms at the chemical potentials given, as if from a reservoir, and the interface energy includes what that gained; had the two crystals been their only source, with pure elements left over, the same cells would give −4.88 J/m², or less if those elements reacted in turn"]}, "run_times": ["structure search with the learned potential PET-MAD, 3 runs (214 to 226 atoms): 1,598 to 1,804 s each on 16 vCPUs (AMD EPYC).", "r²SCAN relaxation in our DFT code, 2 runs (214 to 226 atoms): 483 to 811 s each on 16 vCPUs (AMD EPYC, Intel Xeon).", "r²SCAN single point in our DFT code, 2 runs (214 to 226 atoms): 546 to 973 s each on 16 vCPUs (AMD EPYC, Intel Xeon)."]}